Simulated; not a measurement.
{"material": "amorphous SiO₂/largely crystalline HfO₂ with an oxide layer of 75% B and 25% Sn", "family": "dipole layers between amorphous silica and largely crystalline hafnia", "design": {"dopant": "Sn", "codopant": "B", "share": 75}, "added_cations_1e14_per_cm2": {"B": 5.44, "Sn": 1.81}, "method": "Learned potentials made this structure. NEP89 quenched the two films, and PET-MAD relaxed them, and then, with every mass set to 25 u, melted the middle of the stack at 5000 K, held it at 3200 K for 4.5 ps, cooled it to 1400 K in 9 ps and then to 100 K, and relaxed it. r²SCAN at 500 eV (PAW, Γ point, dipole correction) then relaxed it for up to 12 steps, towards 0.12 eV/Å. Atoms tagged 0 stayed where the potentials put them, and those tagged 2 moved as one body. The undoped stacks' and crystalline oxides' values were calculated beforehand in the DFT code, with the same PAW files. A threshold shift is the vacuum step of a blank, which is the same stack with a layer of HfO₂, less this stack's.", "check_against_measurements": "This method missed its check: for six elements, differences between mean shifts were 0.32 V off, where 0.25 was allowed and predicting no change gives 0.44. That supports a large change's direction, and not its size. The other quantities are unchecked. No measured shift was compared for B. No measured shift was compared for Sn.", "limits": "There is no silicon channel, gate metal or fixed charge, and the layer was put at the interface by hand. The potentials have no explicit long-range electrostatics. PET-MAD's energies favour large dipoles more than r²SCAN's do, so it probably exaggerates differences between layers. The slab's free faces can set its gap. The melt's height is fixed by an assumed volume for each oxide, which the added thickness mostly repeats.", "note": "This is one small glass. Its step scatters from glass to glass by 0.6 to 1.2 V, depending on the layer, so only the mean of many is a prediction. A state's shares are as the DFT code divides it among the atoms, and another division would give other shares.", "zero_of_the_shifts": "The blank only adds HfO₂ to HfO₂, which should shift nothing, yet its vacuum step lies 0.26 ± 0.05 V from that of the stack with no layer, for an unknown cause. So the zero of these shifts is unsure by about that much, and those from the blank were mostly more negative than the measured ones. This layer's mean shift is negative from the blank and positive from the stack with no layer, so the calculation doesn't show which way it moves a threshold.", "threshold_shift_of_all_cells_V": {"mean": -0.013, "standard_error": 0.08, "cells": 111, "mean_from_the_stack_with_no_layer": 0.24}, "r2SCAN": {"vacuum_step_hafnia_less_silica_eV": -1.887, "slab_gap_eV": 3.669, "highest_filled_state_shares": {"Si": 0.0, "O": 0.96, "Hf": 0.03, "Sn": 0.0, "B": 0.01}, "lowest_empty_state_shares": {"Si": 0.02, "O": 0.54, "Hf": 0.01, "Sn": 0.39, "B": 0.03}, "threshold_shift_V": -0.196, "largest_force_left_eV_per_angstrom": 0.815, "dopants": {"B": {"effective_coordination_number": 2.95, "oxygen_bond_angstrom": 1.369, "share_of_its_oxygens_on_Si": 0.35, "share_of_its_oxygens_on_Hf": 0.41}, "Sn": {"effective_coordination_number": 4.33, "oxygen_bond_angstrom": 1.983, "share_of_its_oxygens_on_Si": 0.11, "share_of_its_oxygens_on_Hf": 0.44}}, "Si_O_Si_bridges": 43, "oxygens_on_one_Si": 10, "O_O_bonds": 0}, "structure_from_the_learned_potentials": {"cell_angstrom": [10.5, 10.5, 29.0], "elements": "Si Si Si O O Si O Si O O O O O Si O Si O Si O O O Si O O Si O O O O O Si Si Si O Si Si O Si O O O O Si O Si O O O O O Si Si O O O Si Si O O O Si O O Si O O O O O O O O Hf O O O Hf O O O O O O O O O O O Hf Hf O O O O Hf O Hf Hf Hf Hf Hf O O O O Hf O Hf O Hf Hf O O O O Hf O O Hf O Hf Hf Hf O O Hf Hf O Hf Hf O O O O Hf O O O O O O O O O O Sn O B B O O O O O Sn O O O B B O O B B O", "tags": "100000100111101010100010000011111100110000011010001111111110111101101000122212212212222111111221112121211212122211211122211221112212212111221221111111111111111111111", "positions_angstrom": [[3.971, 5.97, 12.117], [4.351, 6.326, 8.936], [2.448, 8.462, 8.088], [2.838, 4.144, 6.248], [7.627, 9.33, 5.39], [5.653, 1.527, 7.837], [5.181, 0.75, 9.141], [7.677, 0.293, 6.084], [6.146, 0.677, 6.518], [10.361, 5.378, 13.267], [5.654, 9.405, 17.72], [3.92, 6.005, 10.483], [4.45, 7.478, 12.396], [7.079, 5.138, 6.19], [0.596, 1.701, 11.465], [1.261, 4.443, 6.497], [2.003, 3.649, 10.443], [0.442, 7.311, 6.438], [4.374, 9.583, 10.92], [1.574, 8.473, 6.704], [0.241, 3.421, 5.696], [9.214, 2.897, 6.012], [8.627, 7.181, 12.523], [8.537, 1.519, 5.353], [8.112, 7.9, 6.02], [5.745, 7.101, 8.778], [7.882, 7.853, 7.641], [10.353, 6.924, 7.889], [9.92, 3.724, 10.196], [8.789, 2.624, 12.286], [0.163, 7.389, 9.443], [9.685, 2.322, 10.962], [8.198, 7.655, 11.078], [0.624, 6.014, 10.184], [7.291, 6.694, 8.63], [4.309, 4.074, 6.926], [5.46, 9.427, 13.356], [4.941, 2.779, 15.826], [3.362, 9.729, 8.436], [4.557, 2.524, 7.238], [8.149, 4.062, 5.628], [8.451, 0.153, 7.502], [8.473, 1.536, 8.37], [9.509, 8.224, 10.27], [3.885, 0.035, 9.724], [7.405, 5.312, 7.782], [1.419, 8.4, 9.351], [3.285, 7.091, 8.002], [7.002, 2.208, 8.44], [9.685, 7.836, 5.586], [5.316, 8.728, 11.906], [8.924, 6.044, 13.621], [7.855, 6.405, 10.094], [2.403, 0.366, 17.574], [7.68, 4.984, 13.661], [6.113, 5.203, 14.161], [2.112, 2.18, 11.151], [9.003, 1.305, 9.889], [7.884, 7.571, 16.958], [4.376, 4.826, 8.36], [1.362, 5.344, 13.904], [5.11, 5.059, 12.862], [1.411, 3.919, 14.703], [0.78, 4.463, 9.717], [0.984, 4.418, 8.117], [2.773, 1.101, 10.154], [3.037, 2.221, 12.464], [9.368, 2.627, 7.61], [5.796, 4.055, 15.28], [7.318, 6.586, 5.455], [1.026, 5.926, 5.86], [5.529, 4.662, 6.0], [1.619, 10.331, 19.48], [3.825, 6.579, 21.824], [6.312, 1.333, 23.583], [3.825, 10.078, 21.826], [6.508, 3.187, 19.442], [6.355, 6.579, 21.626], [1.108, 6.575, 21.647], [3.516, 3.061, 16.649], [6.312, 4.83, 23.581], [3.513, 1.325, 23.644], [5.722, 1.348, 19.84], [8.752, 8.327, 23.647], [1.067, 4.826, 23.604], [6.312, 8.336, 23.576], [9.082, 3.072, 21.832], [6.614, 10.034, 15.283], [6.348, 9.933, 19.428], [5.645, 8.047, 16.288], [5.171, 8.311, 20.073], [10.492, 4.678, 20.012], [5.131, 4.861, 19.932], [6.354, 10.086, 21.622], [2.364, 6.576, 23.227], [0.059, 1.134, 15.974], [1.284, 6.836, 19.448], [9.254, 4.646, 18.345], [10.2, 1.324, 22.127], [9.551, 1.211, 17.905], [7.605, 10.077, 23.211], [2.373, 8.477, 19.488], [1.109, 10.077, 21.646], [5.59, 3.543, 17.754], [4.438, 2.247, 14.334], [2.364, 3.075, 23.226], [8.318, 2.746, 18.544], [10.197, 4.824, 22.129], [10.118, 6.571, 18.246], [7.605, 6.577, 23.214], [2.364, 10.076, 23.227], [9.081, 10.075, 21.83], [10.375, 8.262, 20.066], [2.595, 1.568, 19.83], [6.357, 3.075, 21.624], [1.442, 3.122, 19.615], [8.988, 6.882, 15.002], [7.665, 5.093, 19.438], [7.605, 3.073, 23.213], [3.512, 8.326, 23.643], [4.943, 4.829, 22.108], [4.13, 4.887, 17.922], [6.315, 6.685, 19.559], [1.109, 3.07, 21.645], [3.828, 3.078, 21.828], [9.173, 8.441, 18.417], [1.675, 2.505, 16.005], [2.448, 4.9, 19.095], [4.942, 8.33, 22.105], [4.944, 1.328, 22.107], [9.909, 0.173, 13.874], [1.068, 8.328, 23.604], [8.751, 4.823, 23.645], [6.822, 0.822, 13.257], [10.198, 8.326, 22.129], [10.492, 1.375, 19.778], [2.304, 1.3, 14.563], [1.445, 6.539, 15.012], [1.068, 1.328, 23.604], [8.754, 1.323, 23.646], [0.443, 3.074, 17.732], [9.082, 6.576, 21.835], [3.511, 4.828, 23.642], [8.008, 1.443, 15.82], [2.52, 5.574, 12.774], [8.536, 1.52, 13.838], [8.47, 5.24, 16.621], [6.775, 0.808, 15.914], [6.302, 10.276, 13.924], [3.872, 8.542, 15.689], [5.28, 6.572, 17.78], [1.839, 7.376, 17.214], [3.125, 5.587, 16.361], [0.086, 9.876, 18.044], [2.274, 9.25, 16.501], [6.816, 8.526, 11.247], [0.792, 9.42, 15.239], [5.696, 1.433, 16.38], [0.13, 0.059, 15.024], [2.152, 6.483, 16.18], [8.12, 10.398, 18.389], [6.034, 6.636, 14.885], [3.257, 1.894, 13.772], [8.432, 6.529, 16.19], [7.663, 8.201, 19.67]]}, "structure_after_r2SCAN": {"cell_angstrom": [10.5, 10.5, 29.0], "elements": "Si Si Si O O Si O Si O O O O O Si O Si O Si O O O Si O O Si O O O O O Si Si Si O Si Si O Si O O O O Si O Si O O O O O Si Si O O O Si Si O O O Si O O Si O O O O O O O O Hf O O O Hf O O O O O O O O O O O Hf Hf O O O O Hf O Hf Hf Hf Hf Hf O O O O Hf O Hf O Hf Hf O O O O Hf O O Hf O Hf Hf Hf O O Hf Hf O Hf Hf O O O O Hf O O O O O O O O O O Sn O B B O O O O O Sn O O O B B O O B B O", "tags": "100000100111101010100010000011111100110000011010001111111110111101101000122212212212222111111221112121211212122211211122211221112212212111221221111111111111111111111", "positions_angstrom": [[4.136, 6.158, 12.152], [4.351, 6.326, 8.936], [2.448, 8.462, 8.088], [2.838, 4.144, 6.248], [7.627, 9.33, 5.39], [5.653, 1.527, 7.837], [5.214, 0.721, 9.124], [7.677, 0.293, 6.084], [6.146, 0.677, 6.518], [10.606, 5.698, 13.333], [6.108, 9.936, 17.687], [4.009, 6.093, 10.521], [4.463, 7.702, 12.421], [7.079, 5.138, 6.19], [0.645, 1.794, 11.39], [1.261, 4.443, 6.497], [2.011, 3.778, 10.459], [0.442, 7.311, 6.438], [4.324, 9.748, 10.962], [1.574, 8.473, 6.704], [0.241, 3.421, 5.696], [9.214, 2.897, 6.012], [8.809, 7.442, 12.424], [8.537, 1.519, 5.353], [8.112, 7.9, 6.02], [5.745, 7.101, 8.778], [7.882, 7.853, 7.641], [10.353, 6.924, 7.889], [9.913, 3.79, 10.102], [8.938, 2.807, 12.245], [0.151, 7.446, 9.416], [9.727, 2.403, 10.885], [8.215, 7.791, 11.002], [0.6, 6.085, 10.189], [7.291, 6.694, 8.63], [4.309, 4.074, 6.926], [5.599, 9.679, 13.304], [5.123, 3.186, 15.578], [3.362, 9.729, 8.436], [4.557, 2.524, 7.238], [8.149, 4.062, 5.628], [8.451, 0.153, 7.502], [8.473, 1.536, 8.37], [9.481, 8.347, 10.126], [3.864, 0.103, 9.688], [7.405, 5.312, 7.782], [1.431, 8.423, 9.349], [3.285, 7.091, 8.002], [7.002, 2.208, 8.44], [9.685, 7.836, 5.586], [5.346, 8.919, 11.891], [9.183, 6.419, 13.603], [7.866, 6.472, 10.106], [2.653, 1.04, 17.502], [7.955, 5.359, 13.728], [6.393, 5.623, 14.163], [2.158, 2.273, 11.072], [9.024, 1.328, 9.888], [8.353, 8.21, 16.925], [4.376, 4.826, 8.36], [1.589, 5.551, 14.001], [5.418, 5.424, 12.852], [1.616, 4.158, 14.833], [0.78, 4.545, 9.701], [0.984, 4.418, 8.117], [2.778, 1.241, 10.001], [3.116, 2.262, 12.355], [9.368, 2.627, 7.61], [6.043, 4.451, 15.242], [7.318, 6.586, 5.455], [1.026, 5.926, 5.86], [5.529, 4.662, 6.0], [2.006, 11.036, 19.54], [4.309, 7.238, 21.835], [6.796, 1.992, 23.594], [4.309, 10.738, 21.837], [6.927, 3.824, 19.481], [6.838, 7.239, 21.637], [1.591, 7.234, 21.658], [3.862, 3.534, 16.558], [6.795, 5.49, 23.592], [3.997, 1.985, 23.655], [6.127, 1.975, 19.886], [9.236, 8.986, 23.658], [1.551, 5.485, 23.614], [6.796, 8.995, 23.587], [9.565, 3.732, 21.843], [6.8, 10.423, 15.154], [6.712, 10.559, 19.4], [5.978, 8.56, 16.246], [5.56, 8.94, 20.072], [10.983, 5.392, 19.985], [5.58, 5.516, 19.966], [6.838, 10.746, 21.633], [2.848, 7.236, 23.238], [0.256, 1.532, 16.082], [1.673, 7.384, 19.338], [9.659, 5.256, 18.333], [10.683, 1.983, 22.138], [9.934, 1.817, 18.027], [8.089, 10.737, 23.222], [2.739, 9.198, 19.036], [1.592, 10.737, 21.657], [5.982, 4.086, 17.854], [4.606, 2.706, 14.096], [2.847, 3.734, 23.237], [8.723, 3.378, 18.581], [10.68, 5.483, 22.14], [10.494, 7.209, 18.258], [8.089, 7.236, 23.224], [2.848, 10.736, 23.238], [9.565, 10.734, 21.841], [10.884, 8.85, 20.075], [3.038, 2.216, 19.799], [6.84, 3.735, 21.635], [1.888, 3.781, 19.611], [9.24, 7.413, 14.883], [8.103, 5.744, 19.425], [8.088, 3.733, 23.224], [3.996, 8.986, 23.654], [5.427, 5.488, 22.118], [4.577, 5.43, 17.81], [6.7, 7.293, 19.566], [1.593, 3.73, 21.656], [4.311, 3.737, 21.839], [9.545, 9.064, 18.466], [2.046, 2.715, 16.135], [2.919, 5.474, 19.037], [5.426, 8.99, 22.116], [5.428, 1.988, 22.118], [10.312, 0.345, 14.065], [1.552, 8.987, 23.615], [9.235, 5.483, 23.656], [7.355, 0.743, 12.966], [10.681, 8.986, 22.14], [10.926, 2.033, 19.88], [2.612, 1.595, 14.604], [1.707, 6.774, 15.077], [1.552, 1.987, 23.615], [9.238, 1.982, 23.656], [0.83, 3.617, 17.787], [9.566, 7.235, 21.846], [3.995, 5.487, 23.653], [8.129, 1.894, 15.577], [2.76, 5.67, 12.871], [8.915, 1.638, 13.767], [8.902, 5.874, 16.639], [6.936, 1.238, 15.71], [6.596, 10.452, 13.749], [4.176, 9.063, 15.838], [5.71, 7.124, 17.776], [2.289, 7.596, 17.25], [3.72, 6.079, 16.136], [0.436, 10.536, 18.241], [2.653, 9.627, 16.888], [6.81, 8.62, 11.191], [1.076, 9.751, 15.695], [5.857, 1.856, 16.194], [0.431, 0.347, 15.28], [2.584, 6.809, 16.125], [8.483, 11.026, 18.429], [6.316, 7.065, 14.888], [3.427, 2.165, 13.675], [8.836, 7.147, 16.149], [8.063, 8.825, 19.703]]}, "run_times": ["melt and quench of 2 cells with the learned potential PET-MAD, 64 runs (165 atoms): 3,891 to 7,274 s each on 4 vCPUs (AMD EPYC).", "r²SCAN relaxation, 127 runs (165 atoms): 132 to 909 s each on 16 vCPUs (AMD EPYC, Intel Xeon).", "HSE06 single point, 4 runs (165 atoms): 714 to 772 s each on 16 vCPUs (Intel Xeon)."]}